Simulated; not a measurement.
{"property": "energy of a planar fault", "host": "InP", "host_structure": "wurtzite", "fault": "extrinsic stacking fault on (0 0 0 1)", "series": ["The extrinsic stacking fault on (0 0 0 1) in wurtzite crystals", "Planar faults in wurtzite InP"], "definition": "The energy is the excess over the perfect crystal, for each unit of the fault's area. A negative energy means that the faulted crystal lies below the perfect one.", "method": "r²SCAN, with plane waves and PAW, in a periodic cell of 30 atoms with no vacuum, and one fault in its 51 Å. The stacking defines the structure, so none was searched for. The atoms and the cell relaxed along the normal, keeping the threefold symmetry. The plane waves faded out smoothly about a cutoff of 360 eV, with Gaussian smearing of 0.01 eV, and energies are taken to zero width. It was relaxed on 7×7×1 k-points, and its energy is on 11×11×1. The DFT code's search for lower electronic states ran on each final structure, and included magnetic ones. HSE06, PBEsol and LDA repeated it as single points on r²SCAN's structures, at 300, 300 and 300 eV. The structures were scaled by 0.995 for PBEsol and 0.986 for LDA, which brings the pure host to that functional's own volume. HSE06 took the coarser mesh, and its energies add r²SCAN's change from that to the finer one. TASK gave band edges alone. There is no spin–orbit coupling, and no vibration or temperature. Neighbours are listed out to 3.12 Å, or to 1.22 times the nearest one's distance if that is more.", "known_errors": "Against measured intrinsic, I2 and single Shockley faults in 20 semiconductors, the median error was 10% (6 mJ/m²) in r²SCAN, 11% in HSE06, 18% in PBEsol and 29% in LDA. r²SCAN missed by a factor of 1.7 to 4.6 in ZnO, where it was low, and in GaN, InN, BeO, ZnS and ZnSe, where it was high. Other stackings' energies weren't checked. Cells half as long again moved 14 faults' energies by 1.2 mJ/m² (0.5%) on average, and at most by 9 (2.5%).", "fault_energy_mJ_per_m2": {"r2SCAN": -32.0, "HSE06": -27.6, "PBEsol": -32.3, "LDA": -37.7}, "agreement": "The methods agree on the sign. They span 10.1, or 31% of their mean size.", "band_edges": {"about": "These are one-electron levels of the repeated cell, with no exciton. Each shift is from the perfect crystal's edge, aligned by the atoms' potentials midway between faults, and a narrowing over the gap means that the bands overlap. r²SCAN looked for the edges at the crystal's valleys and along lines of the plane's zone, and the other functionals took its best k-points, which are in the cell's first two reciprocal vectors. A share is a level's within 9 Å of a fault's middle, where 40% of the atoms lie. A level that the fault binds weakly or repels depends on the faults' spacing, and on the field that their steps of potential leave between them. A shift away from the gap comes from the repetition, and a lone fault has none. Against 12 measured falls of an exciton's energy at stacking faults, HSE06's narrowing had a median error of 23% (0.03 eV). It was within 15% for six of seven faults in 4H-SiC and 78% too large for the (4,1) fault, and 31 to 52% too small in GaN, ZnO and GaAs. Other boundaries' levels weren't checked. Cells half as long again moved five narrowings by 0.02 eV (14%) on average, and more than doubled 3C-SiC's, which is polar.", "HSE06": {"perfect_gap_eV": 1.416, "narrowing_eV": 0.02, "last_filled_level": {"shift_eV": -0.005, "share_near_a_fault": 0.26, "k_in_the_plane": [0.0, 0.0]}, "first_empty_level": {"shift_eV": -0.025, "share_near_a_fault": 0.46, "k_in_the_plane": [0.0, 0.0]}}, "r2SCAN": {"perfect_gap_eV": 1.1, "narrowing_eV": 0.02, "last_filled_level": {"shift_eV": -0.005, "share_near_a_fault": 0.26, "k_in_the_plane": [0.0, 0.0]}, "first_empty_level": {"shift_eV": -0.025, "share_near_a_fault": 0.46, "k_in_the_plane": [0.0, 0.0]}}, "TASK": {"perfect_gap_eV": 1.904, "narrowing_eV": 0.028, "last_filled_level": {"shift_eV": -0.003, "share_near_a_fault": 0.29, "k_in_the_plane": [0.0, 0.0]}, "first_empty_level": {"shift_eV": -0.032, "share_near_a_fault": 0.49, "k_in_the_plane": [0.0, 0.0]}}, "agreement_on_the_narrowing": "The methods agree on the sign. They span 0.008, or 35% of their mean size."}, "rise_in_an_electron's_potential_energy_across_the_fault_towards_the_cation_face_eV": {"r2SCAN": -0.041, "HSE06": -0.052, "PBEsol": -0.031, "LDA": -0.022}, "at_the_fault_r2SCAN": {"energy_for_each_cell_of_the_plane_meV": -30.1, "area_of_that_cell_ang2": 15.05, "on_the_coarser_mesh_mJ_per_m2": -31.6, "expansion_along_the_normal_ang": -0.026, "before_relaxing_mJ_per_m2": -31.4, "layers_by_cubic_or_hexagonal_stacking": "hhhhhhccchhhhhh", "nearest_inequivalent_atoms": [{"element": "In", "height_ang": -4.69, "stacking": "cubic", "neighbours_ang": "4 P at 2.555", "bader_charge_e": 0.98}, {"element": "P", "height_ang": -2.14, "stacking": "cubic", "neighbours_ang": "4 In at 2.555", "bader_charge_e": -0.98}, {"element": "In", "height_ang": -1.28, "stacking": "cubic", "neighbours_ang": "4 P at 2.555", "bader_charge_e": 0.98}, {"element": "P", "height_ang": 1.28, "stacking": "cubic", "neighbours_ang": "4 In at 2.555", "bader_charge_e": -0.98}, {"element": "In", "height_ang": 2.13, "stacking": "cubic", "neighbours_ang": "4 P at 2.555", "bader_charge_e": 0.98}, {"element": "P", "height_ang": 4.69, "stacking": "cubic", "neighbours_ang": "4 In at 2.556", "bader_charge_e": -0.98}]}, "perfect_crystal_r2SCAN": {"space_group": "P6_3mc (186)", "unstrained_cell_to_which_the_indices_refer": {"a_ang": 4.169, "b_ang": 4.169, "c_ang": 6.846, "alpha": 90.0, "beta": 90.0, "gamma": 120.0}, "bulk_modulus_at_fixed_shape_and_sites_GPa": 68, "unstrained_gap_eV": 1.1, "atoms": [{"element": "P", "neighbours_ang": "3 In at 2.556, 1 In at 2.564", "bader_charge_e": -0.98}, {"element": "In", "neighbours_ang": "3 P at 2.556, 1 P at 2.564", "bader_charge_e": 0.98}]}, "structure_r2SCAN": {"space_group": "P3m1 (156)", "cell_ang": [[4.169, 0.0, 0.0], [2.084, 3.61, 0.0], [0.0, 0.0, 51.315]], "atoms_ang": ["In 0.000 0.000 0.014", "P 0.000 0.000 2.577", "In 4.169 2.407 3.437", "P 4.169 2.407 6.000", "In 0.000 0.000 6.859", "P 0.000 0.000 9.423", "In 4.169 2.407 10.282", "P 4.169 2.407 12.846", "In 0.000 0.000 13.705", "P 0.000 0.000 16.268", "In 4.169 2.407 17.128", "P 4.169 2.407 19.692", "In 0.000 0.000 20.547", "P 0.000 0.000 23.105", "In 2.084 1.203 23.960", "P 2.084 1.203 26.518", "In 4.169 2.407 27.374", "P 4.169 2.407 29.931", "In 0.000 0.000 30.791", "P 0.000 0.000 33.355", "In 4.169 2.407 34.215", "P 4.169 2.407 36.778", "In 0.000 0.000 37.637", "P 0.000 0.000 40.201", "In 4.169 2.407 41.060", "P 4.169 2.407 43.624", "In 0.000 0.000 44.483", "P 0.000 0.000 47.046", "In 4.169 2.407 47.906", "P 4.169 2.407 50.469"]}, "run_times": ["r²SCAN relaxation of the perfect crystal, in the DFT code (4 atoms): 10 s on 8 vCPUs (AMD EPYC).", "r²SCAN relaxation of a fault, with single points of it and of the perfect crystal, in the DFT code (30 atoms): 110 s on 16 vCPUs (AMD EPYC).", "HSE06 single points on r²SCAN's structures, in the DFT code (32 atoms): 269 s on 16 vCPUs (AMD EPYC).", "PBEsol search for the perfect crystal's volume, in the DFT code (4 atoms): 5 s on 8 vCPUs (AMD EPYC).", "PBEsol single points on r²SCAN's structures, in the DFT code (30 atoms): 56 s on 16 vCPUs (Intel Xeon).", "LDA search for the perfect crystal's volume, in the DFT code (4 atoms): 5 s on 8 vCPUs (AMD EPYC).", "LDA single points on r²SCAN's structures, in the DFT code (30 atoms): 70 s on 16 vCPUs (Intel Xeon).", "TASK single points on r²SCAN's structures, in the DFT code (30 atoms): 61 s on 16 vCPUs (AMD EPYC)."]}